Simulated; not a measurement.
{"formula": "CsBiSiS4", "space_group": "P2_1/c", "property": "relaxed structure and formation energy", "method": {"name": "r²SCAN+rVV10", "program": "dft", "known_error": "On compounds with a large volume per atom in our tests, it missed measured formation enthalpies by 0.06 eV per atom and volumes by 1.7% on average. Its competing phases and elements may have used one too. Put on one zero, their energies agreed within 0.13 meV per atom in nine of ten, but about one magnetic run in fifty ended in another state."}, "notes": ["A learned potential took the relaxation's first steps, and DFT finished it. No distortion of lower symmetry was looked for, except any that an order of spins or orbitals brings, so the crystal may be unstable against one.", "The values with spin–orbit coupling rest on a further run, with no atom moved. All the others leave it out. In our tests on four compounds of Pb, formation energies lay 0.12 eV per atom below measured enthalpies on average without the coupling, and 0.03 below with it.", "The hull is built from a list of measured and predicted phases of these elements, in the same method. Most of those were relaxed by a learned potential and then loosely by DFT, which in a few left the potential's cell as it was.", "Without spin–orbit coupling, which lowers free atoms of Tl, Pb, Bi and Po, the cohesive energy is too high.", "A label such as S1 counts that element's sites, in the structure's order.", "Our list of phases has no other structure of this formula, so none was compared.", "Without spin–orbit coupling, the gap in r²SCAN+rVV10 of a compound of Pb, Bi or Po can be far wider than the real one, as it is in PbTe and Bi₂Te₃.", "With spin–orbit coupling a gap in r²SCAN+rVV10 is usually too narrow, so it needn't be nearer the real one than the gap without."], "values": {"formation_energy_eV_per_atom": -0.968, "energy_above_hull_meV_per_atom": 0, "cohesive_energy_eV_per_atom": 3.89, "band_gap_eV": 2.69, "gap_is_direct": false, "least_direct_gap_eV": 2.74, "density_g_per_cm3": 4.24, "volume_Å3_per_atom": 27.9, "magnetic_order": "none", "formation_energy_with_spin_orbit_eV_per_atom": -0.919, "band_gap_with_spin_orbit_eV": 2.2, "least_direct_gap_with_spin_orbit_eV": 2.21, "dimensions_of_bonding": 3, "is_polar": false, "nearest_neighbours_Å": {"Si–S": 2.11, "Bi–S": 2.76, "Cs–S": 3.44}, "neighbours": {"Cs": "9 S (8 at 3.44 to 3.78 and 1 at 4.28 Å) and 1 Si at 3.95 Å [1 more S at 4.59 Å]", "Bi": "7 S at 2.76 to 3.28 Å", "Si": "4 S (1 at 2.11, 2 at 2.12 and 1 at 2.16 Å) [SiS₄ tetrahedron, angles 104 to 115°]", "S1": "1 Si at 2.11 Å, 1 Bi at 2.81 Å (Si–S–Bi 89°) and 4 Cs (3 at 3.58 to 3.65 and 1 at 4.28 Å)", "S2 and S3": "1 Si at 2.12 Å, 2 Bi (1 at 2.76 to 2.82 and 1 at 3.21 to 3.28 Å) and 2 Cs at 3.54 to 3.78 Å", "S4": "1 Si at 2.16 Å, 2 Bi at 2.77 and 2.91 Å and 1 Cs at 3.44 Å"}, "shortest_distances_of_other_pairs_Å": {"Bi–Si": 3.42}, "lowest_mixture_of_other_formulas": [{"formula": "Cs2Si2S5", "space_group": "C2/c", "share_of_atoms": 0.643, "formation_energy_eV_per_atom": -1.208, "structure_is_by_analogy": true}, {"formula": "Bi2S3", "space_group": "Pnma", "share_of_atoms": 0.357, "formation_energy_eV_per_atom": -0.454, "structure_is_from": "the Materials Project"}], "energy_above_that_mixture_meV_per_atom": -30}, "measured": ["Measured at 153 K: a = 9.335 Å, b = 6.931 Å, c = 12.811 Å and β = 109.10° (Yao et al., Inorganic Chemistry, 2002; COD 4319066). The relaxed volume is 0.3% smaller. In the measured cell, the relaxed fractional coordinates put every atom within 0.13 Å of its measured place.", "Measured: density 4.225 g/cm³ (monoclinic, 153 K, from X-ray cell).", "Measured: volume 27.98 Å³/atom (153 K, diffraction)."], "structure": {"cell": {"a": 9.348, "b": 6.856, "c": 12.892, "beta": 109.01}, "sites": [["Cs", "4e", 0.0676, 0.2492, 0.3917], ["Bi", "4e", 0.448, 0.6606, 0.6307], ["Si", "4e", 0.3244, 0.7492, 0.3482], ["S", "4e", 0.1888, 0.7436, 0.4506], ["S", "4e", 0.2844, 0.5172, 0.2341], ["S", "4e", 0.2929, 0.4887, 0.756], ["S", "4e", 0.4406, 0.2169, 0.0533]], "relaxed_in": "r²SCAN+rVV10", "before_relaxation": {"source": "a measured one from the Crystallography Open Database", "space_group": "P2_1/c", "cell": {"a": 9.335, "b": 6.931, "c": 12.811, "beta": 109.1}, "sites": [["Cs", "4e", 0.0726, 0.2386, 0.3973], ["Bi", "4e", 0.4453, 0.6523, 0.6327], ["Si", "4e", 0.3187, 0.7352, 0.345], ["S", "4e", 0.1883, 0.7326, 0.4509], ["S", "4e", 0.2785, 0.5031, 0.2331], ["S", "4e", 0.2862, 0.5047, 0.7537], ["S", "4e", 0.4435, 0.2083, 0.0604]]}}, "notes_on_the_results": {"notes": ["Through its 7 S, Bi shares edges with 3 Bi and 3 Si, and a corner with 1 Si. Through its 4 S, Si shares edges with 3 Bi, and a corner with 1 Bi. That count leaves out Cs.", "The formation energy is relative to bcc Cs, rhombohedral Bi, diamond Si and orthorhombic S₈.", "No moments survive from a start with parallel spins.", "The band gap is indirect, from a point near k = (0.12, 0.17, −0.33) to the zone-boundary point k = (0.5, 0, 0). The least direct gap lies at the zone-boundary point k = (0.5, 0, 0). Here k is in the reciprocal axes of the conventional cell."]}, "run_times": {"relaxation_and_ground_state": ["r²SCAN+rVV10 single point, 2 runs (28 atoms): 15 s (12 k-points, spin-polarised) and 19 s (48 k-points) on 16 vCPUs (AMD EPYC).", "r²SCAN+rVV10 single point (28 atoms, 12 k-points): 18 s on 4 vCPUs (AMD EPYC).", "r²SCAN+rVV10 relaxation (28 atoms, 12 k-points, 8 steps): 20 s on 16 vCPUs (AMD EPYC).", "r²SCAN+rVV10 single point with band energies, 2 runs (28 atoms, 12 k-points): 10 s (bands at 11 k-points) and 18 s (bands at 59 k-points) on 16 vCPUs (AMD EPYC).", "r²SCAN+rVV10+SOC single point with band energies, 2 runs (28 atoms, 12 k-points): 23 s (bands at 13 k-points) and 31 s (with a search for the band edges over many further k-points) on 16 vCPUs (AMD EPYC).", "Together these used 37 vCPU-minutes."]}}